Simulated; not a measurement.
{"formula": "K3PrHo2Te6", "space_group": "C2/m", "property": "refractive index and optical absorption", "method": {"name": "r²SCAN+rVV10 by independent particles, moved to HSE06's gap, without excitons, local fields, phonons or spin–orbit coupling", "program": "our DFT code", "known_error": "We have no test with 4f electrons held in the core, and in our tests on 54 other crystals with direct gaps over 1.2 eV, it missed the refractive index measured below the gap by 3% on average."}, "notes": ["If p, d or f levels of Te form a band edge, spin–orbit coupling mixes them, which can brighten a weak or forbidden transition, though not one that parity forbids, and can shrink the spread between polarisations. The 4f electrons of Pr and Ho are held in the core, so every transition from or to them is missing, and the real crystal can absorb light below these onsets.", "The onsets share the error of HSE06's gap. In our tests on six semiconductors with 4f electrons in the core, HSE06's gap was narrower than the measured one, mostly an edge of absorption, by 0.35 eV on average and by up to 0.6.", "Coordinates of k are in the reciprocal axes of the conventional cell.", "The remaining notes are on the crystal's structure and ground state.", "Pr and Ho are calculated as trivalent, with their 4f electrons held in the core, so those moments and levels are left out. Their PAW files are pslibrary's, regenerated with an added f projector that was set by agreement with VASP.", "The gap in r²SCAN+rVV10 is typically 20 to 30% too narrow, by our tests.", "With spin–orbit coupling a gap in r²SCAN+rVV10 is usually too narrow, so it needn't be nearer the real one than the gap without.", "The ground state's values with spin–orbit coupling are our DFT code's without it, plus the changes that VASP finds in r²SCAN, since our DFT code can't add it with our PAW files that hold 4f electrons in the core."], "caution": "Some of these results are doubtful; see the notes after them.", "structure": {"cell": {"a": 7.787, "b": 13.49, "c": 8.511, "beta": 107.78}, "sites": [["K", "2a", 0, 0, 0], ["K", "4g", 0, 0.3368, 0], ["Pr", "2d", 0, 0.5, 0.5], ["Ho", "4h", 0, 0.1672, 0.5], ["Te", "4i", 0.2269, 0, 0.7125], ["Te", "8j", 0.2434, 0.3281, 0.7139]], "relaxed_in": "r²SCAN+rVV10", "starting_structure": "a calculated one from the Alexandria database"}, "values": {"refractive_index_at_long_wavelengths": 2.5, "electronic_permittivity": 6.24, "refractive_index_at_589_nm": 2.8, "refractive_index_at_589_nm_by_polarisation": {"perpendicular to the ab plane": 2.58, "along b": 2.91, "along a": 2.91}, "birefringence_at_long_wavelengths": 0.179, "birefringence_at_589_nm": 0.326, "abbe_number": null, "onset_of_direct_absorption_at_1_per_μm_eV": 2.79, "onset_above_band_gap_eV": 0.89, "onset_of_direct_absorption_at_10_per_μm_eV": 2.9, "direct_absorption_at_589_nm_per_μm": 0, "efficiency_of_an_ideal_solar_cell_0.5_μm_thick_by_direct_absorption_percent": 4.9}, "ground_state": {"method": "r²SCAN+rVV10", "program": "our DFT code", "energy_above_hull_meV_per_atom": 4, "magnetic_order_without_4f_moments": "none"}, "notes_on_the_results": {"notes": ["Every transition is moved up by 0.40 eV, which makes the least direct gap 2.54 eV, as in HSE06. The band gap in HSE06 is 1.90 eV, and without phonons nothing is absorbed between the two.", "The transition across r²SCAN+rVV10's least direct gap, at a point near k = (0, 0.84, 0), is forbidden or nearly so: its Kane energy 2|p|²/m is under 0.01 eV. The first transition at that point whose mean Kane energy is 1 eV or more lies 0.44 eV higher.", "Some polarisation reaches 1 per μm at 2.78 eV, and at 2.89 eV all of them do, a spread of 0.11 eV. The first polarisation lies at 3° from a and the last perpendicular to the ab plane, 86° apart.", "Up to 10 eV, the mean ε₂, smoothed by 0.1 eV, has peaks of 12 at 3.2 eV, 9.5 at 5.3 eV and 8.4 at 6.4 eV.", "The mean index rises by 0.3909 from 656 to 486 nm, for an Abbe number of 4.6, which doesn't count, since the crystal absorbs at or near those wavelengths.", "Sunlight (AM1.5G) offers 17.0 mA/cm² above the band gap of 1.90 eV, of which a film 500 nm thick on a mirror, with no reflection at its front, absorbs 3.4 by direct transitions. With only the radiative loss of a perfect absorber with that gap, a film's efficiency would be 4.9%. With so indirect a gap a real film also absorbs with a phonon's help, as silicon does, and could be far more efficient.", "Spin–orbit coupling, which is left out, narrows the least direct gap by an estimated 0.13 eV, and may move the onsets by as much.", "The remaining notes are on the crystal's structure and ground state.", "The ground state's band edges weren't searched for again with spin–orbit coupling, so its gap with that may be too wide."]}, "run_times": {"this_property": ["Our DFT code, HSE06 single point with band energies (12 atoms, 3×3×3 k-mesh, bands at 8 k-points): 2.4 min on 16 vCPUs (AMD EPYC).", "Our DFT code, r²SCAN+rVV10 single point with independent-particle optics (12 atoms, 45 k-points, 166 bands, k·p interpolation between the k-points): 2.7 min on 4 vCPUs (Intel Xeon).", "Our DFT code, r²SCAN+rVV10 single point with independent-particle optics (12 atoms, 45 k-points, 1 k-point for the optics, 40 empty bands): 63 s on 4 vCPUs (Intel Xeon).", "Together these used 54 vCPU-minutes."]}}